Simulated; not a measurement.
{"formula": "Y4Ir7Si6", "space_group": "Im-3m", "property": "Bader charges", "method": {"name": "r²SCAN, with Bader's analysis of the density", "program": "our DFT code", "known_error": "In our tests on over 100 crystals, our DFT code's and VASP's mean charges of an element differed by 0.01 e in the median, and by about 0.3 e at most, in perchlorates, where our DFT code's match a calculation with all the electrons."}, "notes": ["Sites are numbered by element in the order of the structure's list, and are given only where an element's atoms differ by 0.05 e or more.", "A Bader charge is not an oxidation state: in a salt it's usually smaller, and in an alloy it also counts how the atoms share the space.", "Our own script averages the atoms' charges, and gives any maximum of the density on a bond between two like atoms of a non-metal or metalloid to those atoms.", "Electrons between the atoms, as in an electride, count as an atom's unless the density has a maximum there.", "The values leave out spin–orbit coupling."], "structure": {"cell": {"a": 8.258}, "sites": [["Y", "8c", 0.25, 0.25, 0.25], ["Ir", "2a", 0, 0, 0], ["Ir", "12d", 0.25, 0, 0.5], ["Si", "12e", 0.3283, 0, 0]], "relaxed_in": "r²SCAN", "starting_structure": "a calculated one from the Alexandria database"}, "values": {"mean_charges_e": {"Y": 1.8, "Ir": -1.3, "Si": 0.32}, "charges_of_unlike_sites_e": {"Ir1": -1.16, "Ir2": -1.33}, "mean_basin_volumes_Å3": {"Y": 13.1, "Ir": 20.8, "Si": 14.0}}, "ground_state": {"method": "r²SCAN", "program": "our DFT code", "energy_above_hull_meV_per_atom": 63, "magnetic_order": "none"}, "run_times": {"this_property": ["Our DFT code, r²SCAN single point with Bader charges (17 atoms, 7×7×7 k-mesh): 68 s on 4 vCPUs (Intel Xeon)."]}}